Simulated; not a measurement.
{"formula": "Mg5NiPt6", "space_group": "Immm", "property": "magnetic ground state among collinear orders", "method": {"name": "r²SCAN", "program": "dft", "known_error": "On metals of V to Ni other than oxides and halides in our tests, it told rightly whether a magnet has a net moment or is an antiferromagnet in 82 of 96, made strong magnets' net moments 14% too large on average, and gave moments to 13 of 22 that have no magnetic order. Its competing phases and elements may have used any of our builds. Put on one zero, their energies agreed within 0.13 meV per atom in nine of ten, but about one magnetic run in fifty ended in another state."}, "notes": ["The moments are spins alone, and a site's is that within a sphere whose radius is about 0.4 of its atom's shortest bond.", "A label such as Pt1 counts that element's sites, in the structure's order.", "The values with spin–orbit coupling rest on a further run, with no atom moved and the spins started along c. All the others leave it out.", "Plain r²SCAN's moments in the antiferromagnetic metals that we tested were about right where the measured ones are large, but 1 to 2 μB too high where those are about 2 μB or less. Plain r²SCAN also gives moments, small or large, to many metals that have no magnetic order."], "caution": "Some of these results are doubtful; see the notes after them.", "structure": {"cell": {"a": 4.114, "b": 7.095, "c": 12.343}, "sites": [["Mg", "2a", 0, 0, 0], ["Mg", "4i", 0, 0, 0.3376], ["Mg", "4j", 0.5, 0, 0.1658], ["Ni", "2d", 0.5, 0, 0.5], ["Pt", "4h", 0, 0.2443, 0.5], ["Pt", "8l", 0, 0.2534, 0.1647]], "relaxed_in": "r²SCAN", "starting_structure": "a calculated one from the Alexandria database"}, "values": {"magnetic_order": "antiferromagnetic", "kind_of_order_is_decided_in_this_method": false, "net_moment_μB_per_formula_unit": 0.0, "site_moments_μB": {"Ni": [0.9, -0.9], "Pt1": [0.05, -0.05], "Pt2": [0.03, -0.03]}, "with_spin_orbit": {"sizes_of_spin_moments_μB": {"Ni": 0.88}}, "without_it_on_the_same_k_points": {"sizes_of_spin_moments_μB": {"Ni": 0.89}}, "list_of_orders": [{"order": "the ground state's order (spins opposed in none of the Ni–Ni pairs at 4.11 Å, all at 7.10 Å and half at 7.41 Å)", "energy_meV_per_magnetic_atom": -7.2}, {"order": "parallel spins", "energy_meV_per_magnetic_atom": 0}, {"order": "spins opposed in all of the Ni–Ni pairs at 4.11 Å, none at 7.10 Å and half at 7.41 Å", "energy_meV_per_magnetic_atom": 7.4}, {"order": "spins opposed in all of the Ni–Ni pairs at 4.11 Å, all at 7.10 Å and half at 7.41 Å", "energy_meV_per_magnetic_atom": 7.5}]}, "ground_state": {"method": "r²SCAN", "program": "dft", "energy_above_hull_meV_per_atom": 22}, "notes_on_the_results": {"notes": ["By their coarse meshes of k-points, the list's energies can be several meV off.", "The magnetic order is undecided, since the lowest states are too close to rank with confidence. One of them has a net moment of 0.9 μB per formula unit, and the values are for another. Spins are parallel out to 4.11 Å, and opposed in all of the Ni–Ni pairs at 7.10 Å and in half at 7.41 Å. The spins form alternating (011) layers, 6.2 Å apart.", "This is the lowest state found from seven collinear starts. The list's distances and energies, per Ni, are from rougher runs with fewer k-points, on the structure relaxed from parallel spins. With the full k-points, and relaxed only where that promised a gain, this state lies 3.0 meV per Ni below parallel spins. Relaxing this order promised next to no gain, so its structure is the one to which the parallel start relaxed. The list leaves out further states, from +9.2 up.", "By our own fit to the orders' energies, the couplings compete. So a non-collinear order, which this search leaves out, may be lower."]}}